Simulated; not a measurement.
{"formula": "Ca6Si2NH", "space_group": "P2_1/c", "property": "electric field gradients and quadrupole couplings", "method": {"name": "r²SCAN", "program": "dft", "known_error": "In our tests on 74 crystals, 83 quadrupole couplings of various elements lay typically 10% from the measured ones, and within 25% four times in five, though small ones can be far off."}, "notes": ["The gradients are for atoms at rest. Vzz is the tensor's principal value of largest size. A coupling is the size of eQVzz/h, for the isotope's tabulated quadrupole moment Q (Stone, IAEA, INDC(NDS)-0833, 2021). A site's number counts its element's sites in the structure's order.", "Our tests had no ²H, and no ¹⁴N in a molecule. Where water or a CH₃, NH₃ or NH₄ group turns, a measured coupling is an average, and can be far smaller."], "caution": "Some of these results are doubtful; see the notes after them.", "structure": {"cell": {"a": 6.782, "b": 6.798, "c": 11.743, "beta": 125.23}, "sites": [["Ca", "4e", 0.1819, 0.0085, 0.2406], ["Ca", "4e", 0.2373, 0.7263, 0.0305], ["Ca", "4e", 0.3036, 0.208, 0.0307], ["Si", "4e", 0.2552, 0.0268, 0.7499], ["N", "2a", 0, 0, 0], ["H", "2d", 0.5, 0, 0.5]], "relaxed_in": "r²SCAN", "starting_structure": "a guess, made by putting other elements into another crystal's structure, and relaxing or resizing it with learned potentials"}, "values": {"sites": {"Ca1": {"Vzz_1e21_V_per_m2": -3.05, "asymmetry": 0.45, "isotope": "43Ca", "quadrupole_coupling_size_MHz": 3.0, "highest_NQR_line_MHz": 0.63}, "Ca2": {"Vzz_1e21_V_per_m2": -3.09, "asymmetry": 0.48, "isotope": "43Ca", "quadrupole_coupling_size_MHz": 3.05, "highest_NQR_line_MHz": 0.638}, "Ca3": {"Vzz_1e21_V_per_m2": -2.77, "asymmetry": 0.45, "isotope": "43Ca", "quadrupole_coupling_size_MHz": 2.73, "highest_NQR_line_MHz": 0.573}, "Si": {"Vzz_1e21_V_per_m2": 1.34, "asymmetry": 0.86}, "N": {"Vzz_1e21_V_per_m2": 0.155, "asymmetry": 0.99, "isotope": "14N", "quadrupole_coupling_size_MHz": 0.076, "highest_NQR_line_MHz": 0.076}, "H": {"Vzz_1e21_V_per_m2": -0.012, "asymmetry": 0.67, "isotope": "2H", "quadrupole_coupling_size_MHz": 0.0008, "highest_NQR_line_MHz": 0.0008}}}, "ground_state": {"method": "r²SCAN", "program": "dft", "energy_above_hull_meV_per_atom": 0, "magnetic_order": "none"}, "notes_on_the_results": {"notes": ["By Löwdin's projections, N's p orbital along the axis of Vzz holds 1.44 electrons, and the two across it 1.44 each on average. These counts move charge from anions to cations, so they compare only between sites with like neighbours, and to about 0.03 electron. In our tests an imbalance of under 0.2 electron followed the gradient poorly.", "Where the asymmetry is near 1, Vzz's sign and axis say little.", "The remaining notes are on the crystal's structure and ground state.", "At its size, the gap in r²SCAN is typically 20 to 40% too narrow, by our tests, and can be under half the real one."]}, "run_times": {"this_property": ["r²SCAN single point with electric field gradients (20 atoms, 96 k-points): 10 s on 16 vCPUs (Intel Xeon).", "r²SCAN single point (20 atoms, 96 k-points): 15 s on 16 vCPUs (AMD EPYC).", "Together these used 6.7 vCPU-minutes."]}}